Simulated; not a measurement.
{"formula": "K2Hg3Sn2S8", "space_group": "Aea2", "property": "relaxed structure and ground state", "method": {"name": "BLYP", "program": "dft", "in_general": "The crystal is relaxed with density functional theory in a plane-wave PAW code, using BLYP, a GGA functional, with spin. DFT starts from a learned potential's guess (PET-MAD or PET-OMat) where that lies near the starting structure, and from the starting structure too where the guess goes far. A few collinear magnetic orders are tried wherever a moment survives, and the relaxation keeps the starting symmetry unless such an order lowers it. All this is at 0 K, for perfectly ordered crystals, without zero-point energy, spin–orbit coupling, a Hubbard U or long-range dispersion forces."}, "values": {"volume_Å3_per_atom": 33.07, "density_g_per_cm3": 3.93, "formation_energy_eV_per_atom": -0.493, "band_gap_eV": 1.39, "least_direct_gap_eV": 1.58, "magnetic_order": "none"}, "structure": {"cell": {"a": 20.518, "b": 10.16, "c": 9.517}, "sites": [["K", "8b", 0.1187, 0.2009, 0], ["Hg", "4a", 0, 0, 0.3827], ["Hg", "8b", 0.2482, 0.4589, 0.2054], ["Sn", "8b", 0.1383, 0.2115, 0.5191], ["S", "8b", 0.0342, 0.2251, 0.3815], ["S", "8b", 0.1314, 0.0111, 0.6672], ["S", "8b", 0.1341, 0.4121, 0.668], ["S", "8b", 0.2324, 0.2115, 0.3695]], "relaxed_in": "BLYP", "starting_structure": "a measured one from the Crystallography Open Database", "before_relaxation": {"space_group": "Aea2", "cell": {"a": 19.563, "b": 9.853, "c": 8.467}, "sites": [["K", "8b", 0.1163, 0.2066, 0], ["Hg", "4a", 0, 0, 0.3543], ["Hg", "8b", 0.2452, 0.4607, 0.1953], ["Sn", "8b", 0.1332, 0.215, 0.5071], ["S", "8b", 0.0308, 0.2302, 0.3483], ["S", "8b", 0.125, 0.0108, 0.6609], ["S", "8b", 0.1328, 0.4167, 0.665], ["S", "8b", 0.233, 0.2126, 0.3537]]}}, "measured": ["Measured at an unlisted temperature: a = 19.563 Å, b = 9.853 Å and c = 8.467 Å (Liao et al., Journal of the American Chemical Society, 2003; COD 4114010). The relaxed volume is 21.6% larger. In the measured cell, the relaxed fractional coordinates put every atom within 0.20 Å of its measured place. One Sn atom's 4 nearest S in the measured crystal lie at a mean of 2.39 Å, and in the relaxed one the same atoms lie at a mean of 2.47 Å. Either the calculation or the measurement may be at fault, since published coordinates are often much less sure than the cell."], "notes_on_the_results": {"notes": ["Relaxed K₂Hg₃Sn₂S₈: space group Aea2, 30 atoms in the primitive cell, 33.07 Å³ per atom, 3.93 g/cm³", "Neighbours: K has 6 S at 3.30 to 3.83 Å [1 more S at 4.03 Å]. Hg1 has 2 S at 2.39 Å (179° apart) [2 more S at 3.54 Å]. Hg2 has 4 S (2 at 2.48 to 2.49 and 2 at 2.98 to 3.03 Å, the nearest two 163° apart) [HgS₄, with angles of 91 to 163°]. Sn has 4 S (1 at 2.40, 2 at 2.48 and 1 at 2.51 Å) [SnS₄ tetrahedron, angles 103 to 113°]. S1 has 1 Hg at 2.39 Å, 1 Sn at 2.51 Å (Hg–S–Sn 101°) and 1 K at 3.42 Å. S2 has 1 Sn at 2.48 Å, 1 Hg at 2.48 Å (Sn–S–Hg 102°) and 2 K at 3.54 and 3.72 Å. S3 has 1 Sn at 2.48 Å, 1 Hg at 2.49 Å (Sn–S–Hg 102°) and 2 K at 3.36 and 3.83 Å. S4 has 1 Sn at 2.40 Å, 2 Hg at 2.98 and 3.03 Å and 1 K at 3.30 Å. The shortest Hg–Sn distance is 3.79 Å.", "Formation energy: −0.493 eV per atom, from bcc K (space group Im-3m), solid Hg (space group R-3m), grey Sn (space group Fd-3m) and orthorhombic S₈ (space group Fddd).", "Magnetism: no moments survive from a start with parallel spins.", "Band gap (BLYP): 1.39 eV, indirect, from the zone-boundary point k = (0, 1, 0) to Γ. The least direct gap is 1.58 eV, at Γ. Here k is in the reciprocal axes of the conventional cell."]}, "run_times": {"this_calculation": ["BLYP single point (30 atoms, 16 k-points, spin-polarised): 92 s on 4 vCPUs (AMD EPYC).", "BLYP relaxation, 3 runs (30 atoms): from 27 s (16 k-points, 9 steps) to 78 s (48 k-points, 2 steps) on 16 vCPUs, summing to 2.8 min.", "BLYP single point with band energies, 3 runs (30 atoms, 16 k-points): from 29 s (bands at 40 k-points) to 40 s (bands at 16 k-points) on 16 vCPUs (AMD EPYC), summing to 1.7 min.", "Together these used 79 vCPU-minutes."]}}